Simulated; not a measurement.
{"title": "Electromigration barriers: the Si vacancy on OsSi(110)", "crystal": {"formula": "OsSi", "structure": "CsCl type", "space group": "Pm-3m (221)", "r²SCAN conventional cell's edges in Å, and its angles": [2.936, 2.936, 2.936, 90.0, 90.0, 90.0]}, "face": "An ideal cut, bare and relaxed, with no search for a reconstruction or segregation. It has Os and Si outermost. Of the 5 densest lattice planes that were compared, this has the lowest r²SCAN surface energy, as the mean of a cut's two sides.", "method": "Plane-wave PAW DFT, in a periodic slab of 80 atoms, 8.4 Å thick, with its lowest layers held, about 15 Å of vacuum and a dipole correction, at the perfect crystal's lattice at 0 K, with no spin–orbit coupling or zero-point energy. The learned potential PET-MAD proposed the starting structures, and gives none of the values. Structures and vibrations are r²SCAN's, without spin, with 0.25 eV of Gaussian smearing and k-points about 0.21 Å⁻¹ apart. Energies are single points on an interpolated mesh that is twice as fine, extrapolated from 0.15 eV of smearing to none, each with a search for lower electronic and magnetic states at 0.31 Å⁻¹. PBEsol and RPBE take those structures, scaled to their own volumes of the crystal. The smooth cutoff's middle is 540 eV in r²SCAN and 360 eV in the others.", "lab_check": "This method missed its lab check. The main method differed from 11 measured barriers of a metal's own adatom, on faces of Al, Cu, Ir, Rh and W, by 22% on average (9 too high), and gave no value for 1 more. Our limit for passing is 20%. Vacancies, formation energies and compounds' faces are unchecked.", "our_tests": "In r²SCAN, on pure metals, larger slabs moved 47 defects' easiest barriers on average by 5% of their mean size (0.29 eV at most, and 8 by over 10%), their formation energies by 10% (0.22 eV, and 22), and 39 activation energies by 4% (0.28 eV, and 7). Denser k-points moved barriers and activation energies by under 1% on average, and δD's prefactor by up to twofold. Compounds' faces weren't tested so. A search can miss a lower form or route. ", "about": "As this defect travels it carries 1 Si atom the other way. A migration barrier is the highest saddle of the lowest route found on which the defect advances without end, over the lowest form that has the same atoms, which needn't lie on that route. How much it carries depends on its number too, so the activation energy adds its formation energy, with atoms taken from or given to the bulk. That is an effective energy at 300 °C, with the chemical potentials that the bulk's single defects set at the exact composition. δD is its number per area in equilibrium, with its vibrations' entropy, times its diffusion coefficient and an atom's volume, on a terrace with no steps or thermal expansion. Neither δD nor the activation energy is given where it forms for under 0.15 eV in this slab, since a face with so cheap a defect wouldn't stay as it was cut. Rates are from classical harmonic transition-state theory, with the forms in equilibrium with each other, and are poor for barriers under about 0.15 eV. All methods use r²SCAN's vibrations of all the free atoms, in which any mode under 0.6 THz counts as that, but for a saddle's unstable one. Diffusion is that of a walk on the listed hops. A hop with no prefactor of its own takes that of r²SCAN's limiting one, and a form with no vibrations of its own takes the entropy of r²SCAN's lowest. The walk's count of parallel paths can be threefold off. The temperatures stand for a working chip, an accelerated test and the hottest step in making its wiring, at zero pressure. The current's force isn't calculated here. Lengths are in Å, volumes in Å³, charges in e and moments in μB. Bader charges are rough, and are left out where the program found their basins unstable.", "search": {"about": "The potential tried hops of near atoms of either element into an empty site, and of two in a chain where one alone fell back. The defect had to stay within about 5 Å across, with at most three further misplaced atoms or empty sites, and no deeper than 1.6 Å. It sought no saddle over 7 eV. r²SCAN screened the likely hops by single points, and refined the lowest routes by climbing-image elastic bands.", "on the potential": {"forms": 8, "elastic bands": 30}, "in r²SCAN": {"single points": 6, "relaxations": 3, "elastic bands": 3}}, "supercell": [[5.8718, -8.3039, 0.0], [5.8718, 8.304, 0.0], [0.0, 0.0, 23.0]], "top layers of the clean face, in r²SCAN": {"Si": {"mean Bader charge": 0.65}, "Os": {"mean Bader charge": -1.02}}, "forms, with energies over each method's lowest": [{"form": 1, "energy, eV": {"r²SCAN": 0.0, "PBEsol": 0.0, "RPBE": 0.0}, "in r²SCAN": {"parts": [{"part": "Si vacancy", "site's depth under the top": 0.0, "neighbours": {"Os": "6 at 2.65", "Si": "4 at 2.87"}, "neighbours in the perfect cell": {"Os": "4 at 2.55, 2 at 2.63", "Si": "2 at 2.94, 2 at 2.95"}, "neighbours' mean Bader charges": {"Os": -1.04, "Si": 0.89}}], "structure": {"elements, in order": "Si16Os16Si23Os24", "positions": [[1.4679, 2.076, 6.5], [1.4679, 0.0, 8.576], [4.4038, -2.076, 6.5], [4.4038, -4.152, 8.576], [4.4038, 2.076, 6.5], [4.4038, 0.0, 8.576], [4.4038, 6.228, 6.5], [4.4038, 4.152, 8.576], [7.3397, -2.076, 6.5], [7.3397, -4.152, 8.576], [7.3397, 2.076, 6.5], [7.3397, 0.0, 8.576], [1.4679, -2.076, 6.5], [7.3397, 4.152, 8.576], [4.4038, -6.228, 6.5], [10.2756, 0.0, 8.576], [0.0, 0.0, 6.5], [5.8718, -6.228, 8.576], [2.9359, -4.152, 6.5], [2.9359, -2.076, 8.576], [2.9359, 0.0, 6.5], [2.9359, 2.076, 8.576], [2.9359, 4.152, 6.5], [8.8077, -2.076, 8.576], [5.8718, -4.152, 6.5], [5.8718, -2.076, 8.576], [5.8718, 0.0, 6.5], [5.8718, 2.076, 8.576], [5.8718, 4.152, 6.5], [5.8718, 6.228, 8.576], [8.8077, 0.0, 6.5], [8.8077, 2.076, 8.576], [1.4678, 2.076, 10.6585], [1.4688, 0.0445, 12.8157], [4.4037, -2.0759, 10.6465], [4.3967, -4.1396, 12.7604], [4.4101, -2.0762, 14.8636], [4.3806, 2.0762, 10.6824], [4.4122, -0.0115, 12.7593], [4.3349, 2.0777, 14.822], [4.4036, 6.2282, 10.6465], [4.412, 4.1636, 12.7602], [4.4053, 6.2278, 14.864], [7.3398, -2.0702, 10.6575], [7.3405, -4.1972, 12.8137], [7.3386, -2.0323, 14.8439], [7.3396, 2.0763, 10.654], [7.3401, 0.0035, 12.7569], [7.3439, 2.0769, 14.8712], [1.468, -2.0813, 10.6575], [7.3401, 4.1497, 12.7565], [1.466, -2.1145, 14.8428], [4.4269, -6.2277, 10.6814], [10.268, -0.012, 12.7595], [4.4709, -6.2259, 14.8232], [0.0066, -0.0066, 10.6304], [5.8512, -6.2282, 12.6729], [-0.0301, -0.1048, 14.6924], [2.9394, -4.1624, 10.625], [2.9344, -2.0927, 12.6527], [2.9235, -4.1668, 14.7115], [2.9312, -0.0052, 10.63], [2.9546, 2.0756, 12.6743], [2.9692, -0.1078, 14.6927], [2.9309, 4.1575, 10.6306], [8.8062, -2.0585, 12.6538], [2.9647, 4.2587, 14.6925], [5.8785, -4.1451, 10.6307], [5.8704, -2.0581, 12.6554], [5.8458, -4.0482, 14.6928], [5.8708, 0.0093, 10.6252], [5.8735, 2.0766, 12.6802], [5.8855, 0.0211, 14.7119], [5.8705, 4.1429, 10.6247], [5.8705, 6.2104, 12.6546], [5.8864, 4.1331, 14.7117], [8.8109, 0.0106, 10.6253], [8.804, 2.0766, 12.6817], [8.7963, 0.0178, 14.7118]]}}}, {"form": 2, "energy, eV": {"r²SCAN": 0.37, "PBEsol": 0.52, "RPBE": 0.39}, "in r²SCAN": {"parts": [{"part": "Si vacancy", "site's depth under the top": 0.0}], "other atoms far off any site, with that distance": [["Si", 1.54]]}}, {"form": 3, "energy, eV": {"r²SCAN": 1.39, "PBEsol": 1.7, "RPBE": 1.28}, "in r²SCAN": {"parts": [{"part": "Si vacancy", "site's depth under the top": 0.0}, {"part": "Si vacancy", "site's depth under the top": 0.0}, {"part": "Si adatom", "height over the top": 1.58, "straight beneath": "Si, 3.5 down", "neighbours": {"Os": "2 at 2.29"}}], "the parts' distances from each other": [4.15, 2.61, 2.61]}}], "hops, with energies likewise": [{"hop": 1, "from form": 1, "to form": 2, "moves": ["Si goes 1.49 Å, from Si's site to off the sites"], "saddle, eV": {"r²SCAN": 0.43, "PBEsol": 0.53, "RPBE": 0.43}, "r²SCAN Vineyard prefactor from form 1, THz": 2.6}, {"hop": 2, "from form": 1, "to form": 3, "moves": ["Si goes 2.65 Å, from Si's site to off the sites"], "saddle, eV": {"r²SCAN": 1.55, "PBEsol": 1.76, "RPBE": 1.44}, "r²SCAN Vineyard prefactor from form 1, THz": 6.1}], "directions": {"along [001]": {"the hops in one period of r²SCAN's route, each in some orientation and sense": [1, 1], "limiting hop": {"r²SCAN": 1, "PBEsol": 1, "RPBE": 1}, "migration barrier, eV": {"r²SCAN": 0.43, "PBEsol": 0.53, "RPBE": 0.43, "spread": "0.10 eV, or 21% of their mean size"}, "activation energy, with its formation, eV": {"r²SCAN": 3.19, "PBEsol": 3.18, "RPBE": 2.78, "spread": "0.41 eV, or 13% of their mean size"}, "rates": {"r²SCAN unstable mode, i THz": 3.1, "r²SCAN Vineyard prefactor from form 1, in the fixed cell, THz": 2.6, "log10 of the passages over one such saddle each way, per second, over the number of defects in the lowest form": {"100 °C": {"r²SCAN": 6.6, "PBEsol": 5.3, "RPBE": 6.6, "spread": 1.3}, "300 °C": {"r²SCAN": 8.6, "PBEsol": 7.8, "RPBE": 8.7, "spread": 0.9}, "400 °C": {"r²SCAN": 9.2, "PBEsol": 8.5, "RPBE": 9.2, "spread": 0.7}}}, "log10 of the defect's own diffusion coefficient at 300 °C, in cm²/s": {"r²SCAN": -6.7, "PBEsol": -7.6, "RPBE": -6.7}, "log10 of δD, in cm³/s": {"100 °C": {"r²SCAN": -52.6, "PBEsol": -52.5, "RPBE": -47.0, "spread": 5.6}, "300 °C": {"r²SCAN": -37.5, "PBEsol": -37.4, "RPBE": -33.9, "spread": 3.6}, "400 °C": {"r²SCAN": -33.3, "PBEsol": -33.3, "RPBE": -30.3, "spread": 3.0}}, "limiting saddle, in r²SCAN": {"moving atoms": [{"element": "Si", "off the straight line": 0.07, "neighbours": {"Os": "2 at 2.35, 1 at 2.59"}, "Bader charge": 0.66}], "structure": {"elements, in order": "Si16Os16Si23Os24", "positions": [[1.4679, 2.076, 6.5], [1.4679, 0.0, 8.576], [4.4038, -2.076, 6.5], [4.4038, -4.152, 8.576], [4.4038, 2.076, 6.5], [4.4038, 0.0, 8.576], [4.4038, 6.228, 6.5], [4.4038, 4.152, 8.576], [7.3397, -2.076, 6.5], [7.3397, -4.152, 8.576], [7.3397, 2.076, 6.5], [7.3397, 0.0, 8.576], [1.4679, -2.076, 6.5], [7.3397, 4.152, 8.576], [4.4038, -6.228, 6.5], [10.2756, 0.0, 8.576], [0.0, 0.0, 6.5], [5.8718, -6.228, 8.576], [2.9359, -4.152, 6.5], [2.9359, -2.076, 8.576], [2.9359, 0.0, 6.5], [2.9359, 2.076, 8.576], [2.9359, 4.152, 6.5], [8.8077, -2.076, 8.576], [5.8718, -4.152, 6.5], [5.8718, -2.076, 8.576], [5.8718, 0.0, 6.5], [5.8718, 2.076, 8.576], [5.8718, 4.152, 6.5], [5.8718, 6.228, 8.576], [8.8077, 0.0, 6.5], [8.8077, 2.076, 8.576], [1.4738, 2.076, 10.6658], [1.4733, 0.0266, 12.8032], [4.3997, -2.0791, 10.6496], [4.4013, -4.1459, 12.7651], [4.4645, -2.1299, 14.8603], [4.3895, 2.076, 10.6806], [4.4141, 0.0168, 12.7835], [3.4001, 2.076, 15.226], [4.3997, 6.231, 10.6496], [4.4141, 4.1352, 12.7835], [4.4645, 6.2819, 14.8602], [7.3397, -2.069, 10.6517], [7.345, -4.1786, 12.8032], [7.2752, -1.9957, 14.8634], [7.3299, 2.076, 10.6646], [7.3446, 0.0005, 12.7644], [7.2994, 2.076, 14.8255], [1.4679, -2.083, 10.6517], [7.3446, 4.1515, 12.7644], [1.4034, -2.1562, 14.8634], [4.4224, -6.228, 10.6728], [10.2731, -0.0061, 12.7651], [4.4741, -6.2279, 14.8108], [0.0066, -0.0129, 10.6265], [5.8529, -6.228, 12.6537], [0.0057, -0.0589, 14.696], [2.9374, -4.1784, 10.6195], [2.9277, -2.1098, 12.6345], [2.9348, -4.1728, 14.7168], [2.9333, 0.0023, 10.6389], [2.9518, 2.076, 12.6783], [2.9569, -0.1757, 14.706], [2.9333, 4.1497, 10.6389], [8.7995, -2.0421, 12.6345], [2.9569, 4.3277, 14.706], [5.8784, -4.1391, 10.6265], [5.8648, -2.0641, 12.6601], [5.8774, -4.093, 14.6961], [5.8654, -0.0088, 10.6185], [5.9102, 2.076, 12.6405], [5.8716, -0.0003, 14.7055], [5.8654, 4.1608, 10.6185], [5.8648, 6.2161, 12.6601], [5.8716, 4.1523, 14.7055], [8.8092, 0.0264, 10.6195], [8.8179, 2.076, 12.6909], [8.8065, 0.0208, 14.7168]]}}}, "across [001]": {"the hops in one period of r²SCAN's route, each in some orientation and sense": [2, 2], "limiting hop": {"r²SCAN": 2, "PBEsol": 2, "RPBE": 2}, "migration barrier, eV": {"r²SCAN": 1.55, "PBEsol": 1.76, "RPBE": 1.44, "spread": "0.32 eV, or 20% of their mean size"}, "activation energy, with its formation, eV": {"r²SCAN": 4.31, "PBEsol": 4.42, "RPBE": 3.8, "spread": "0.62 eV, or 15% of their mean size"}, "rates": {"r²SCAN unstable mode, i THz": 3.5, "r²SCAN Vineyard prefactor from form 1, in the fixed cell, THz": 6.1, "log10 of the passages over one such saddle each way, per second, over the number of defects in the lowest form": {"100 °C": {"r²SCAN": -8.1, "PBEsol": -11.0, "RPBE": -6.7, "spread": 4.3}, "300 °C": {"r²SCAN": -0.8, "PBEsol": -2.7, "RPBE": 0.1, "spread": 2.8}, "400 °C": {"r²SCAN": 1.2, "PBEsol": -0.4, "RPBE": 2.0, "spread": 2.4}}}, "log10 of the defect's own diffusion coefficient at 300 °C, in cm²/s": {"r²SCAN": -15.9, "PBEsol": -17.7, "RPBE": -15.0}, "log10 of δD, in cm³/s": {"100 °C": {"r²SCAN": -67.0, "PBEsol": -68.4, "RPBE": -60.0, "spread": 8.4}, "300 °C": {"r²SCAN": -46.7, "PBEsol": -47.6, "RPBE": -42.1, "spread": 5.5}, "400 °C": {"r²SCAN": -41.1, "PBEsol": -41.8, "RPBE": -37.2, "spread": 4.6}}, "limiting saddle, in r²SCAN": {"moving atoms": [{"element": "Si", "off the straight line": 0.36, "neighbours": {"Os": "2 at 2.32"}, "Bader charge": 0.76}], "structure": {"elements, in order": "Si16Os16Si23Os24", "positions": [[1.4679, 2.076, 6.5], [1.4679, 0.0, 8.576], [4.4038, -2.076, 6.5], [4.4038, -4.152, 8.576], [4.4038, 2.076, 6.5], [4.4038, 0.0, 8.576], [4.4038, 6.228, 6.5], [4.4038, 4.152, 8.576], [7.3397, -2.076, 6.5], [7.3397, -4.152, 8.576], [7.3397, 2.076, 6.5], [7.3397, 0.0, 8.576], [1.4679, -2.076, 6.5], [7.3397, 4.152, 8.576], [4.4038, -6.228, 6.5], [10.2756, 0.0, 8.576], [0.0, 0.0, 6.5], [5.8718, -6.228, 8.576], [2.9359, -4.152, 6.5], [2.9359, -2.076, 8.576], [2.9359, 0.0, 6.5], [2.9359, 2.076, 8.576], [2.9359, 4.152, 6.5], [8.8077, -2.076, 8.576], [5.8718, -4.152, 6.5], [5.8718, -2.076, 8.576], [5.8718, 0.0, 6.5], [5.8718, 2.076, 8.576], [5.8718, 4.152, 6.5], [5.8718, 6.228, 8.576], [8.8077, 0.0, 6.5], [8.8077, 2.076, 8.576], [1.4679, 2.0808, 10.6653], [1.4678, 0.0447, 12.7949], [4.4217, -2.0714, 10.6697], [4.3663, -4.1458, 12.6991], [4.4693, -2.0259, 14.8073], [4.3752, 2.0746, 10.679], [4.4019, 0.0036, 12.7694], [4.3167, 2.0235, 14.837], [4.3859, 6.2325, 10.6696], [4.4414, 4.1581, 12.6991], [4.338, 6.2778, 14.8074], [7.3397, -2.076, 10.662], [7.3397, -4.1543, 12.9295], [7.3399, -3.1698, 16.153], [7.3397, 2.0716, 10.6558], [7.3397, -0.0582, 12.7869], [7.3398, 2.1697, 14.8226], [1.4679, -2.077, 10.649], [7.3397, 4.1487, 12.7384], [1.4677, -2.1555, 14.8624], [4.4325, -6.2293, 10.6791], [10.2774, 0.0036, 12.7693], [4.4911, -6.2802, 14.8371], [0.003, -0.0004, 10.6331], [5.8577, -6.2092, 12.6828], [0.0006, -0.1266, 14.6992], [2.9366, -4.1558, 10.6145], [2.9222, -2.0891, 12.6518], [2.9429, -4.1481, 14.691], [2.9328, -0.0004, 10.6331], [2.95, 2.0947, 12.6827], [2.9349, -0.1264, 14.6991], [2.9263, 4.1529, 10.6203], [8.8363, -2.0759, 12.655], [3.0505, 4.1927, 14.7467], [5.8812, -4.151, 10.6203], [5.8433, -2.0758, 12.655], [5.7571, -4.111, 14.7467], [5.8741, 0.0053, 10.6268], [5.8779, 2.0793, 12.6595], [5.8986, 0.1078, 14.7058], [5.8709, 4.1481, 10.6145], [5.8855, 6.2149, 12.6517], [5.8647, 4.1555, 14.6909], [8.8053, 0.0054, 10.6268], [8.8016, 2.0795, 12.6596], [8.7808, 0.1081, 14.7058]]}}}}, "for reference, copper's vacancy on (111), calculated alike": {"migration barrier, eV": {"r²SCAN": 0.74, "PBEsol": 0.75, "RPBE": 0.63}, "activation energy, with its formation, eV": {"r²SCAN": 1.61, "PBEsol": 1.68, "RPBE": 1.35}}, "doubts": ["In r²SCAN the Os vacancy on (110) forms for under 0.15 eV, so in equilibrium this face wouldn't stay as it was cut.", "Some of these results are doubtful; see the notes after them."], "notes_on_the_results": {"doubts": ["In r²SCAN the Si adatom on (110) forms for under 0.15 eV, so in equilibrium this face wouldn't stay as it was cut.", "Among the single defects, which set the chemical potentials: The search found other magnetic states, lower by up to 0.09 eV in r²SCAN. Their energies are used, but their structures weren't relaxed again. r²SCAN tends to overstate metals' magnetism."]}, "run_times": ["r²SCAN relaxation of the crystal, and its stresses in each functional, in the DFT code (2 atoms): 31 s on 16 vCPUs (AMD EPYC).", "r²SCAN relaxation of the clean face in the DFT code (10 atoms): 12 s on 16 vCPUs (AMD EPYC).", "r²SCAN relaxation, 4 runs (79 to 80 atoms): 65 to 184 s each on 16 vCPUs (AMD EPYC 9755, Intel Xeon, Intel Xeon 6975P-C).", "r²SCAN single point, with a search for lower electronic states, in the DFT code, 6 runs (79 to 80 atoms): 315 to 874 s each on 16 vCPUs (AMD EPYC, Intel Xeon).", "PBEsol single point, with a search for lower electronic states, in the DFT code, 6 runs (79 to 80 atoms): 79 to 321 s each on 16 vCPUs (AMD EPYC, Intel Xeon).", "RPBE single point, with a search for lower electronic states, in the DFT code, 6 runs (79 to 80 atoms): 113 to 335 s each on 16 vCPUs (AMD EPYC, Intel Xeon).", "r²SCAN vibrations in the DFT code (80 atoms): 622 s on 16 vCPUs (AMD EPYC).", "search for forms and paths on a learned potential, 2 runs (79 atoms): 349 to 648 s each on 16 vCPUs (AMD EPYC, Intel Xeon).", "r²SCAN single points on proposed structures in the DFT code (79 atoms): 423 s on 16 vCPUs (Intel Xeon).", "r²SCAN climbing-image elastic band in the DFT code, 2 runs (79 atoms): 1,517 to 2,820 s each on 16 vCPUs (AMD EPYC 9755, Intel Xeon).", "r²SCAN climbing-image elastic band in the DFT code (79 atoms): 30 s on one H100.", "r²SCAN vibrations, for some of the atoms, in the DFT code, 6 runs (79 atoms): 2,360 to 9,088 s each on 16 vCPUs (AMD EPYC, AMD EPYC 9755, Intel Xeon)."]}